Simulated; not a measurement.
{"formula": "Fe4RhPd", "space_group": "F-43m", "property": "relaxed structure and formation energy", "method": {"name": "r²SCAN", "program": "dft", "known_error": "On magnetic metals in our tests, it missed measured formation enthalpies by 0.08 eV per atom and volumes by 2% on average. Its competing phases and elements may have used any of our builds. Put on one zero, their energies agreed within 0.13 meV per atom in nine of ten, but about one magnetic run in fifty ended in another state."}, "notes": ["A learned potential took the relaxation's first steps, and DFT finished it. No distortion of lower symmetry was looked for, except any that an order of spins or orbitals brings, so the crystal may be unstable against one.", "The hull is built from a list of measured and predicted phases of these elements, in the same method. Most of those were relaxed by a learned potential and then loosely by DFT, which in a few left the potential's cell as it was.", "In our tests the cohesive energies of 22 transition metals missed by 0.4 eV per atom on average, and a compound carries its elements' errors in proportion.", "The states at the Fermi level are averaged over about 0.1 eV.", "The formation energy is relative to ferromagnetic bcc Fe, fcc Rh and fcc Pd (ferromagnetic in r²SCAN, unlike the real metal; the moments lower that metal by about 10 meV per Pd atom).", "Our list of phases has no other structure of this formula, so none was compared.", "r²SCAN puts the magnetic metals Cr, Fe and Co too low in energy beside many of their compounds, so one that has been made can seem unstable, most of all where that element is among its competing phases. In our tests, the formation energies of CoSb, Co₂P, Zr₂Co, HfCo₂, FeGe, FeSi and Cr₃Si lay about 0.1 to 0.2 eV per atom above measured ones, but those of Pt's alloys with Cr or Fe (CrPt₃, FePt, FePt₃ and Fe₃Pt) lay about as far below.", "The calculation leaves out spin–orbit coupling, which is strong on Rh, and can change or remove the moments, and with them the order and any gap.", "r²SCAN can give a metal moments that are too large, or that the real one lacks, and can choose the wrong order."], "values": {"formation_energy_eV_per_atom": -0.005, "energy_above_hull_meV_per_atom": 146, "cohesive_energy_eV_per_atom": 4.71, "band_gap_eV": 0.0, "states_at_fermi_level_per_eV_per_atom": 0.48, "unenhanced_sommerfeld_coefficient_mJ_per_K2_per_mol_of_atoms": 1.13, "density_g_per_cm3": 9.31, "volume_Å3_per_atom": 12.86, "magnetic_order": "ferromagnetic", "kind_of_order_is_decided_in_this_method": true, "net_moment_μB_per_formula_unit": 12.27, "dimensions_of_bonding": 3, "is_polar": false, "nearest_neighbours_Å": {"Fe–Fe": 2.38, "Fe–Pd": 2.8, "Fe–Rh": 2.8}, "neighbours": {"Fe": "6 Fe (3 at 2.38 and 3 at 2.40 Å), 3 Rh at 2.80 Å and 3 Pd at 2.80 Å [icosahedron]", "Rh": "12 Fe at 2.80 Å and 4 Pd at 2.93 Å", "Pd": "12 Fe at 2.80 Å and 4 Rh at 2.93 Å"}, "lowest_mixture_of_other_formulas": [{"formula": "Fe3Rh", "space_group": "P4/mmm", "share_of_atoms": 0.667, "formation_energy_eV_per_atom": -0.165, "structure_is_from": "Alexandria"}, {"formula": "FePd2", "space_group": "I4/mmm", "share_of_atoms": 0.2, "formation_energy_eV_per_atom": -0.161, "structure_is_from": "Alexandria"}, {"formula": "Fe3Pd", "space_group": "P4/nmm", "share_of_atoms": 0.133, "formation_energy_eV_per_atom": -0.07, "structure_is_from": "our own calculations"}], "energy_above_that_mixture_meV_per_atom": 146}, "structure": {"cell": {"a": 6.759}, "sites": [["Fe", "16e", 0.6256, 0.6256, 0.6256], ["Rh", "4a", 0, 0, 0], ["Pd", "4c", 0.25, 0.25, 0.25]], "relaxed_in": "r²SCAN", "before_relaxation": {"source": "a calculated one from the Alexandria database", "space_group": "F-43m", "cell": {"a": 6.721}, "sites": [["Fe", "16e", 0.6252, 0.6252, 0.6252], ["Rh", "4a", 0, 0, 0], ["Pd", "4c", 0.25, 0.25, 0.25]]}}, "run_times": {"relaxation_and_ground_state": ["The learned potential PET-OMat, first guess at the structure, which DFT may not use (6 atoms): 8 s on 4 vCPUs (AMD EPYC).", "r²SCAN single point, 12 runs: from 6 s (6 atoms, 5×5×5 k-mesh, spin-polarised) to 41 s (12 atoms, 256 k-points, spin-polarised, light settings) on 4 vCPUs (AMD EPYC), summing to 3.6 min.", "r²SCAN single point, 2 runs (12 atoms, spin-polarised): 15 s (784 k-points) and 20 s (700 k-points) on 16 vCPUs (AMD EPYC).", "r²SCAN relaxation (6 atoms, 8×8×8 k-mesh, spin-polarised, 5 steps): 17 s on 4 vCPUs (AMD EPYC).", "r²SCAN relaxation, 3 runs (spin-polarised): from 14 s (12 atoms, 256 k-points, 6 steps) to 21 s (6 atoms, 8×8×8 k-mesh, 7 steps) on 16 vCPUs (AMD EPYC), summing to 50 s.", "r²SCAN single point with band energies (6 atoms, 11×11×11 k-mesh, bands at 108 k-points, spin-polarised): 34 s on 4 vCPUs (AMD EPYC).", "Together these used 41 vCPU-minutes."]}}